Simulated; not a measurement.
{"formula": "TaMoPd4", "space_group": "Pmmm", "property": "relaxed structure and formation energy", "method": {"name": "r²SCAN", "program": "dft", "known_error": "On alloys and other crystals with few anions or none in our tests, it missed measured formation enthalpies by 0.05 eV per atom and volumes by 1.5% on average. Its competing phases and elements may have used any of our builds. Put on one zero, their energies agreed within 0.13 meV per atom in nine of ten, but about one magnetic run in fifty ended in another state."}, "notes": ["A learned potential took the relaxation's first steps, and DFT finished it. No distortion of lower symmetry was looked for, except any that an order of spins or orbitals brings, so the crystal may be unstable against one.", "The values with spin–orbit coupling rest on a further run, with no atom moved. All the others leave it out.", "The hull is built from a list of measured and predicted phases of these elements, in the same method. Most of those were relaxed by a learned potential and then loosely by DFT, which in a few left the potential's cell as it was.", "In our tests the cohesive energies of 22 transition metals missed by 0.4 eV per atom on average, and a compound carries its elements' errors in proportion.", "The states at the Fermi level are averaged over about 0.1 eV.", "A label such as Pd1 counts that element's sites, in the structure's order.", "The formation energy is relative to bcc Ta, bcc Mo and fcc Pd (ferromagnetic in r²SCAN, unlike the real metal; the moments lower that metal by about 10 meV per Pd atom).", "Our list of phases has no other structure of this formula, so none was compared."], "structure": {"cell": {"a": 2.795, "b": 3.91, "c": 8.32}, "sites": [["Ta", "1a", 0, 0, 0], ["Mo", "1h", 0.5, 0.5, 0.5], ["Pd", "2q", 0, 0, 0.3368], ["Pd", "2t", 0.5, 0.5, 0.1676]], "relaxed_in": "r²SCAN", "before_relaxation": {"source": "a calculated one from the Open Quantum Materials Database", "space_group": "Pmmm", "cell": {"a": 2.818, "b": 3.908, "c": 8.392}, "sites": [["Ta", "1a", 0, 0, 0], ["Mo", "1h", 0.5, 0.5, 0.5], ["Pd", "2q", 0, 0, 0.337], ["Pd", "2t", 0.5, 0.5, 0.1672]]}}, "values": {"formation_energy_eV_per_atom": -0.268, "energy_above_hull_meV_per_atom": 92, "cohesive_energy_eV_per_atom": 5.27, "band_gap_eV": 0.0, "states_at_fermi_level_per_eV_per_atom": 0.59, "unenhanced_sommerfeld_coefficient_mJ_per_K2_per_mol_of_atoms": 1.39, "density_g_per_cm3": 12.83, "volume_Å3_per_atom": 15.16, "magnetic_order": "none", "formation_energy_with_spin_orbit_eV_per_atom": -0.266, "band_gap_with_spin_orbit_eV": 0.0, "states_at_fermi_level_with_spin_orbit_per_eV_per_atom": 0.59, "dimensions_of_bonding": 3, "is_polar": false, "nearest_neighbours_Å": {"Pd–Pd": 2.72, "Mo–Pd": 2.76, "Ta–Pd": 2.78}, "neighbours": {"Ta": "10 Pd (8 at 2.78 and 2 at 2.80 Å) and 2 Ta at 2.80 Å [cuboctahedron]", "Mo": "10 Pd (8 at 2.76 and 2 at 2.77 Å) and 2 Mo at 2.80 Å [cuboctahedron]", "Pd1": "7 Pd (1 at 2.72, 4 at 2.79 and 2 at 2.80 Å), 4 Mo at 2.76 Å and 1 Ta at 2.80 Å [cuboctahedron]", "Pd2": "1 Mo at 2.77 Å, 4 Ta at 2.78 Å and 7 Pd (5 at 2.79 and 2 at 2.80 Å) [cuboctahedron]"}, "lowest_mixture_of_other_formulas": [{"formula": "TaPd5", "space_group": "Cmmm", "share_of_atoms": 0.5, "formation_energy_eV_per_atom": -0.4, "structure_is_from": "Alexandria"}, {"formula": "TaPd3", "space_group": "I4/mmm", "share_of_atoms": 0.333, "formation_energy_eV_per_atom": -0.481, "structure_is_from": "the Materials Project"}, {"formula": "Mo", "share_of_atoms": 0.167}], "energy_above_that_mixture_meV_per_atom": 92}, "notes_on_the_results": {"notes": ["No lower state came from starting with parallel or opposed spins."]}, "run_times": {"relaxation_and_ground_state": ["The learned potential PET-MAD, first guess at the structure, which DFT may not use (6 atoms): 27 s on 4 vCPUs (Intel Xeon).", "r²SCAN single point, 13 runs: from 6 s (6 atoms, 324 k-points, light settings) to 49 s (12 atoms, 189 k-points, spin-polarised, light settings) on 4 vCPUs (Intel Xeon), summing to 4.6 min.", "r²SCAN relaxation (6 atoms, 420 k-points, 5 steps): 13 s on 4 vCPUs (Intel Xeon).", "r²SCAN single point with band energies (6 atoms, 480 k-points, bands at 408 k-points): 10 s on 16 vCPUs (Intel Xeon).", "r²SCAN single point with density of states (6 atoms, 216 k-points, 1,728-point k-mesh for the density of states): 21 s on 4 vCPUs (Intel Xeon).", "r²SCAN+SOC single point with density of states (6 atoms, 216 k-points, 1,728-point k-mesh for the density of states): 29 s on 16 vCPUs (Intel Xeon).", "Together these used 33 vCPU-minutes."]}}